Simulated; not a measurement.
{"formula": "TiMoNi6", "space_group": "Pmm2", "property": "electric field gradients and quadrupole couplings", "method": {"name": "r²SCAN", "program": "our DFT code", "known_error": "In our tests on 74 crystals, 83 quadrupole couplings of various elements lay typically 10% from the measured ones, and within 25% four times in five, though small ones can be far off."}, "notes": ["The gradients are for atoms at rest. Vzz is the tensor's principal value of largest size. A coupling is the size of eQVzz/h, for the isotope's tabulated quadrupole moment Q (Stone, IAEA, INDC(NDS)-0833, 2021). A site's number counts its element's sites in the structure's order.", "The gradient at Ni1, Ni2, Ni3 and Ni4 is less sure than the known error says. In our repeats of gradients over 0.3 × 10²¹ V/m² that passed our other checks, our DFT code's and VASP's sizes differed by over a quarter at 17 of 48 sites of Ni and 12 of 44 of Ir, against 4% of all others."], "caution": "Some of these results are doubtful; see the notes after them.", "values": {"sites": {"Ti": {"Vzz_1e21_V_per_m2": 1.41, "asymmetry": 0.0, "Vzz_axis": "along b (towards a neighbouring Ni)", "isotope": "49Ti", "quadrupole_coupling_size_MHz": 8.42, "highest_NQR_line_MHz": 1.81}, "Mo": {"Vzz_1e21_V_per_m2": 2.95, "asymmetry": 0.29, "isotope": "95Mo", "quadrupole_coupling_size_MHz": 1.57, "highest_NQR_line_MHz": 0.463}, "Ni1": {"Vzz_1e21_V_per_m2": 3.8, "asymmetry": 0.66, "isotope": "61Ni", "quadrupole_coupling_size_MHz": 14.9, "highest_NQR_line_MHz": 7.96}, "Ni2": {"Vzz_1e21_V_per_m2": 5.65, "asymmetry": 0.27, "isotope": "61Ni", "quadrupole_coupling_size_MHz": 22.1, "highest_NQR_line_MHz": 11.2}, "Ni3": {"Vzz_1e21_V_per_m2": 0.71, "asymmetry": 0.72, "isotope": "61Ni", "quadrupole_coupling_size_MHz": 2.8, "highest_NQR_line_MHz": 1.51}, "Ni4": {"Vzz_1e21_V_per_m2": 1.27, "asymmetry": 0.74, "isotope": "61Ni", "quadrupole_coupling_size_MHz": 4.98, "highest_NQR_line_MHz": 2.71}}}, "structure": {"cell": {"a": 4.146, "b": 4.997, "c": 4.437}, "sites": [["Ti", "1a", 0, 0, 0], ["Mo", "1d", 0.5, 0.5, 0.3056], ["Ni", "1b", 0, 0.5, 0.9815], ["Ni", "1c", 0.5, 0, 0.3344], ["Ni", "2g", 0, 0.2512, 0.492], ["Ni", "2h", 0.5, 0.2525, 0.813]], "relaxed_in": "r²SCAN", "starting_structure": "a calculated one, made by putting other elements into a structure from the Materials Project or the Crystallography Open Database and relaxing it with the learned potential PET-OMat"}, "ground_state": {"method": "r²SCAN", "program": "our DFT code", "energy_above_hull_meV_per_atom": 18, "magnetic_order": "none"}, "notes_on_the_results": {"notes": ["At Mo, Ni1, Ni2, Ni3 and Ni4, a coarser mesh of k-points may change the gradient by up to a quarter, or by 0.04 × 10²¹ V/m² where it is small."]}, "run_times": {"this_property": ["Our DFT code, r²SCAN single point with electric field gradients, 2 runs (8 atoms): 32 s (1,980 k-points) and 81 s (4,320 k-points) on 16 vCPUs (AMD EPYC)."]}}